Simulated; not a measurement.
{"reaction": "GaMe2Et → GaHMe2 + C2H4", "what": "β-Hydride elimination from Et in ethyldimethylgallium, in the gas", "ligands": {"Me": "methyl", "Et": "ethyl"}, "about": "Each species is calculated as one uncharged molecule in vacuum, in its lowest form found, whatever its form in a real solid, liquid or vapour. Molecules are chosen to fill series, and some have never been made.", "series": ["β-Hydride elimination from Et in MMe2Et, in the gas", "β-Hydride elimination from X in GaMe2X, in the gas", "β-Hydride elimination from Et in GaEtZ2, in the gas"], "method": {"program": "The DFT code, in Gaussian basis sets, with all electrons and scalar relativity (X2C).", "structures": "Shapes, conformers and spins were searched with the learned potential OrbMol-v2. The lowest few of each spin were then relaxed in PBE0-D3(BJ), which also gave the harmonic vibrations. That used x2c-TZVPPall on C and H, and the energies' basis on other atoms.", "energies": "Single points on those structures, each with a search for lower electronic states, in x2c-TZVPPall (quadruple zeta from K on) with added diffuse functions, and with no counterpoise correction. Open shells are unrestricted, and so is a singlet where that lowers it. Each species has the spin that is lowest in ωB97M-V, which is the main method. ωB97M(2) is a double hybrid.", "CCSD(T)": "On restricted Hartree–Fock orbitals, in x2c-TZVPPall, plus MP2's change on going to x2c-QZVPPall with added diffuse functions. Hf to Hg instead have cc-pwCVTZ-PP and cc-pwCVQZ-PP, with core potentials. The valence is correlated, with any shells just under it, and the rest is frozen. It isn't extrapolated to a complete basis.", "thermal_terms": "An ideal gas at 1 bar, of rigid rotors with PBE0-D3(BJ)'s unscaled harmonic vibrations. The entropy of modes under about 100 cm⁻¹ is damped by Grimme's formula. Only one conformer counts, so entropies and free energies of floppy molecules are rough. All the methods share these terms, and the spin–orbit shift.", "charges_and_bond_orders": "Intrinsic charges and spin populations come from the DFT code's own form of intrinsic atomic orbitals, and bond orders are Wiberg–Mayer indices in similar orbitals.", "spin_orbit_coupling": "Only degenerate radicals' first-order lowering is counted, from their PBE0 orbitals, or for a free atom from the DFT code's built-in PBE atom."}, "check_against_measurements": "This kind of step is unchecked, as the check had no such case. On 16 measured enthalpies of reductive elimination (of H2, CH4, SiH4 or a halogen, mostly from groups 13 and 14), ωB97M-V is off by a mean of 11 kJ/mol (3.7%), and passes the marks that were set beforehand.", "check_of_the_search": "Of 139 random reactions that were searched again, with 2.5 times the effort and other random starts, 0 of 263 species and 2 of 32 saddles came out over 4 kJ/mol lower. The largest fall in a barrier was 41 kJ/mol (13%). The reaction enthalpies moved by a mean of 0.1 kJ/mol (0.04%). That leaves out 1 whose repeat hadn't ended.", "products_less_reactants": {"enthalpy_at_298_K_kJ_per_mol": {"ωB97M-V": 110.5, "PBE0-D3(BJ)": 124.3, "r²SCAN-D4": 116.2, "ωB97M(2)": 112.8, "CCSD(T)": 109.9}, "agreement": "The 5 values agree on its sign. They span 14 kJ/mol, or 13% of ωB97M-V's.", "its_parts_kJ_per_mol": {"ωB97M-V electronic energy": 126.7, "spin–orbit shift": 0.0, "PBE0-D3(BJ) zero-point energy": -17.8, "heating to 298 K": 1.6}, "PBE0-D3(BJ)_entropy_at_298_K_J_per_mol_K": 139, "ωB97M-V_Gibbs_energy_at_1_bar_kJ_per_mol": {"298 K": 69, "500 K": 39, "700 K": 10}, "D3(BJ)_dispersion's_part_of_PBE0's_value_kJ_per_mol": 8.2}, "barrier": {"path": "One step, in the reactant's spin, in which a hydrogen moves from the ligand's β carbon to the centre, through a four-membered ring. No other mechanism was searched, and one may be faster.", "search": "It's the lowest found in 16 tries with the learned potential OrbMol-v2, refined in PBE0-D3(BJ). Only the potential's own saddle, which lies close by, was followed downhill to both sides.", "check_against_measurements": "A check on 9 measured activation energies (of β-hydride elimination from alkyls of B, Al and Ga, and of the decay of SiH4, Si2H6 and GeH4) missed its marks, as only 5 gave a saddle in PBE0. With ωB97M-V added for such saddles, 9 of the same cases give one, and ωB97M-V is off by a mean of 10 kJ/mol (6.3%), and most on Si2H6, whose saddle lies under its products. Its changes between like molecules are 83% off, and too few are clear for a verdict.", "from_the_separate_reactants_to_the_saddle_without_tunnelling": {"enthalpy_at_298_K_kJ_per_mol": {"ωB97M-V": 149.5, "PBE0-D3(BJ)": 144.2, "r²SCAN-D4": 130.8, "ωB97M(2)": 150.2, "CCSD(T)": 147.6}, "agreement": "The 5 values agree on its sign. They span 19 kJ/mol, or 13% of ωB97M-V's.", "its_parts_kJ_per_mol": {"ωB97M-V electronic energy": 161.5, "spin–orbit shift": 0.0, "PBE0-D3(BJ) zero-point energy": -8.9, "heating to 298 K": -3.1}, "PBE0-D3(BJ)_entropy_at_298_K_J_per_mol_K": -27, "ωB97M-V_Gibbs_energy_at_1_bar_kJ_per_mol": {"298 K": 158, "500 K": 161, "700 K": 164}, "D3(BJ)_dispersion's_part_of_PBE0's_value_kJ_per_mol": -2.1}, "saddle_in_PBE0-D3(BJ)": {"imaginary_wavenumber_cm⁻¹": 720, "breaking": [{"bond": "C–H", "length_Å": 1.699, "order": 0.29}, {"bond": "Ga–C", "length_Å": 2.178, "order": 0.48}], "forming": [{"bond": "Ga–H", "length_Å": 1.673, "order": 0.56}], "moving_hydrogen's_intrinsic_charge_e": -0.1, "centre's_intrinsic_charge_e": 0.72, "atoms_Å": "Ga 0.000 0.000 0.000; C 1.923 -0.047 0.374; H 2.365 0.939 0.223; H 2.428 -0.752 -0.287; H 2.107 -0.352 1.405; C -1.435 -1.328 0.131; H -1.510 -1.714 1.148; H -2.393 -0.881 -0.139; H -1.249 -2.166 -0.542; C -0.780 2.117 -0.396; C -0.758 1.799 0.966; H -0.229 0.869 -1.411; H -0.014 2.755 -0.820; H -1.714 2.106 -0.944; H 0.045 2.173 1.587; H -1.677 1.516 1.461"}}, "rates": {"method": "Transition-state theory for this one path, with no tunnelling or recrossing. It's capped where the step or its reverse would outrun the collisions of hard spheres 5 Å across. It's the forward rate alone, in the high-pressure limit, so a small molecule at a reactor's pressure can be far slower, and a surface far faster. The rates aren't checked against measurements, and an error of 10 kJ/mol changes one 8-fold at 300 °C. The methods share their entropies, whose error can be tenfold too, and isn't in the spread.", "200 °C": {"log10_of_the_rate_per_s": {"ωB97M-V": -4.7, "PBE0-D3(BJ)": -4.1, "r²SCAN-D4": -2.7, "ωB97M(2)": -4.8, "CCSD(T)": -4.5}, "spread_across_methods_in_powers_of_ten": 2.1, "in_ωB97M-V": {"set_by": "the saddle", "ΔH_kJ_per_mol": 149, "log10_of_the_prefactor_of_exp(−ΔH/RT)_per_s": 11.7}}, "300 °C": {"log10_of_the_rate_per_s": {"ωB97M-V": -1.7, "PBE0-D3(BJ)": -1.2, "r²SCAN-D4": 0.0, "ωB97M(2)": -1.7, "CCSD(T)": -1.5}, "spread_across_methods_in_powers_of_ten": 1.8, "in_ωB97M-V": {"set_by": "the saddle", "ΔH_kJ_per_mol": 149, "log10_of_the_prefactor_of_exp(−ΔH/RT)_per_s": 11.9}}, "400 °C": {"log10_of_the_rate_per_s": {"ωB97M-V": 0.5, "PBE0-D3(BJ)": 0.9, "r²SCAN-D4": 1.9, "ωB97M(2)": 0.4, "CCSD(T)": 0.6}, "spread_across_methods_in_powers_of_ten": 1.5, "in_ωB97M-V": {"set_by": "the saddle", "ΔH_kJ_per_mol": 148, "log10_of_the_prefactor_of_exp(−ΔH/RT)_per_s": 12.0}}}, "species": [{"species": "GaMe2Et", "name": "ethyldimethylgallium", "formula": "C4H11Ga", "spin": "singlet", "starts_relaxed": {"by the learned potential": 24, "by DFT, until clearly higher": 2}, "in_PBE0-D3(BJ)": {"bonds_to_the_centre": [{"ligand": "Me", "count": 2, "distances_Å": {"Ga–C": 1.966}, "bond_order": 0.87, "relaxed_force_constant_N_per_m": 224, "ligand's_intrinsic_charge_e": -0.32}, {"ligand": "Et", "count": 1, "distances_Å": {"Ga–C": 1.971}, "bond_order": 0.86, "relaxed_force_constant_N_per_m": 220, "ligand's_intrinsic_charge_e": -0.3}], "angles_degrees": {"C–Ga–C": [119, 120, 121]}, "centre's_charge_e": {"intrinsic": 0.93, "Bader": 1.31}, "dipole_moment_D": 0.1, "highest_filled_level_eV": -7.0, "orbital_gap_eV": 6.46, "zero_point_energy_kJ_per_mol": 355.4, "entropy_at_298_K_J_per_mol_K": 402, "strongest_harmonic_infrared_bands_[cm⁻¹,km/mol]": [[565, 48], [576, 41], [708, 41], [776, 66], [3029, 70]], "atoms_Å": "Ga 0.000 0.000 0.000; C 1.900 -0.222 -0.453; H 2.381 0.714 -0.739; H 2.008 -0.931 -1.279; H 2.443 -0.645 0.396; C -1.029 -1.574 0.570; H -0.543 -2.063 1.418; H -2.054 -1.329 0.853; H -1.064 -2.309 -0.239; C 0.009 2.892 -0.663; C -0.863 1.768 -0.117; H 0.352 2.679 -1.678; H 0.904 3.038 -0.054; H -0.520 3.849 -0.695; H -1.227 2.014 0.887; H -1.771 1.651 -0.721"}}, {"species": "GaHMe2", "name": "hydridodimethylgallium", "formula": "C2H7Ga", "spin": "singlet", "starts_relaxed": {"by the learned potential": 16, "by DFT, until clearly higher": 1}, "in_PBE0-D3(BJ)": {"bonds_to_the_centre": [{"ligand": "H", "count": 1, "distances_Å": {"Ga–H": 1.565}, "bond_order": 0.92, "relaxed_force_constant_N_per_m": 216, "ligand's_intrinsic_charge_e": -0.18}, {"ligand": "Me", "count": 2, "distances_Å": {"Ga–C": 1.959}, "bond_order": 0.9, "relaxed_force_constant_N_per_m": 232, "ligand's_intrinsic_charge_e": -0.31}], "angles_degrees": {"C–Ga–C": [121], "C–Ga–H": [119, 121]}, "centre's_charge_e": {"intrinsic": 0.8, "Bader": 1.27}, "dipole_moment_D": 0.6, "highest_filled_level_eV": -7.66, "orbital_gap_eV": 6.71, "zero_point_energy_kJ_per_mol": 203.4, "entropy_at_298_K_J_per_mol_K": 322, "strongest_harmonic_infrared_bands_[cm⁻¹,km/mol]": [[562, 59], [742, 66], [774, 87], [785, 68], [1936, 252]], "atoms_Å": "Ga 0.000 0.000 0.000; H -0.728 -0.701 -1.194; C -0.980 1.199 1.199; H -0.917 0.829 2.226; H -0.518 2.190 1.194; H -2.031 1.305 0.932; C 1.911 -0.339 0.271; H 2.302 0.150 1.163; H 2.475 0.019 -0.595; H 2.100 -1.412 0.346"}}, {"species": "C2H4", "name": "ethylene", "formula": "C2H4", "smiles": "C=C", "spin": "singlet"}], "run_times": ["search over shapes, conformers and spins, with the learned potential OrbMol-v2, 3 runs (6 to 16 atoms): 14 to 38 s each on 4 vCPUs (AMD EPYC, Intel Xeon).", "PBE0-D3(BJ) relaxations and vibrations, in the DFT code (16 atoms): 135 s on 8 vCPUs (AMD EPYC).", "single points in four functionals, with PBE0's charges and bond orders, in the DFT code, 2 runs (16 atoms): 76 to 79 s each on 8 vCPUs (AMD EPYC).", "PBE0-D3(BJ) relaxations and vibrations, in the DFT code, 2 runs (6 to 10 atoms): 10 to 68 s each on 4 vCPUs (AMD EPYC).", "single points in four functionals, with PBE0's charges and bond orders, in the DFT code, 2 runs (6 to 10 atoms): 17 to 46 s each on 4 vCPUs (AMD EPYC).", "CCSD(T) in a triple-zeta basis, and MP2 in a quadruple-zeta one, in the DFT code, 2 runs (16 atoms): 55 to 74 s each on 16 vCPUs (AMD EPYC).", "CCSD(T) in a triple-zeta basis, and MP2 in a quadruple-zeta one, in the DFT code (10 atoms): 27 s on 8 vCPUs (AMD EPYC).", "CCSD(T) in a triple-zeta basis, and MP2 in a quadruple-zeta one, in the DFT code (6 atoms): 5 s on 4 vCPUs (AMD EPYC).", "search for the saddle point, with the learned potential OrbMol-v2 (16 atoms): 239 s on 4 vCPUs (AMD EPYC).", "PBE0-D3(BJ) saddle search and vibrations, in the DFT code (16 atoms): 93 s on 8 vCPUs (AMD EPYC)."]}